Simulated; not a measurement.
{"formula": "CsGdZnTe3", "space_group": "Cmcm", "property": "relaxed structure and ground state", "method": {"name": "LDA", "program": "dft", "in_general": "The crystal is relaxed with density functional theory in a plane-wave PAW code, using LDA, the local density approximation, with spin. DFT starts from a learned potential's guess (PET-MAD or PET-OMat) where that lies near the starting structure, and from the starting structure too where the guess goes far. A few collinear magnetic orders are tried wherever a moment survives, and the relaxation keeps the starting symmetry unless such an order lowers it. All this is at 0 K, for perfectly ordered crystals, without zero-point energy, spin–orbit coupling, a Hubbard U or long-range dispersion forces.", "caveats": ["Spin–orbit coupling, which is left out, may narrow this gap. In our tests on 257 tellurides, pooled over methods from PBE and r²SCAN to hybrids and G₀W₀, it took 0.2 eV off the gap in the median, and up to 0.6.", "Its PAW files were made for PBE, and in tests two programs' LDA formation energies typically differed by 0.01 eV per atom, and by 0.02 in oxides."]}, "values": {"volume_Å3_per_atom": 33.57, "density_g_per_cm3": 6.09, "formation_energy_eV_per_atom": -1.1, "band_gap_eV": 0.9, "least_direct_gap_eV": 0.92, "magnetic_order": "antiferromagnetic", "net_spin_moment_μB_per_formula_unit": 0.0, "largest_atomic_spin_moment_μB": 6.87}, "structure": {"cell": {"a": 4.313, "b": 16.338, "c": 11.436}, "sites": [["Cs", "4c", 0, 0.2552, 0.25], ["Gd", "4a", 0, 0, 0], ["Zn", "4c", 0, 0.5385, 0.25], ["Te", "4c", 0, 0.9392, 0.25], ["Te", "8f", 0, 0.3747, 0.559]], "relaxed_in": "LDA", "starting_structure": "a measured one from the Crystallography Open Database", "before_relaxation": {"space_group": "Cmcm", "cell": {"a": 4.416, "b": 16.715, "c": 11.699}, "sites": [["Cs", "4c", 0, 0.2562, 0.25], ["Gd", "4a", 0, 0, 0], ["Zn", "4c", 0, 0.54, 0.25], ["Te", "4c", 0, 0.9411, 0.25], ["Te", "8f", 0, 0.3762, 0.5584]]}}, "measured": ["Measured at 153 K: a = 4.416 Å, b = 16.715 Å and c = 11.699 Å (Yao et al., Inorganic Chemistry, 2004; COD 4312032). The relaxed volume is 6.7% smaller. In the measured cell, the relaxed fractional coordinates put every atom within 0.04 Å of its measured place."], "notes_on_the_results": {"notes": ["Relaxed CsGdZnTe₃: space group Cmcm, 12 atoms in the primitive cell, 33.57 Å³ per atom, 6.09 g/cm³", "Neighbours: Cs has 8 Te (2 at 3.70, 4 at 3.73 and 2 at 4.04 Å). Gd has 6 Te (2 at 3.03 and 4 at 3.05 Å) [GdTe₆ octahedron]. Zn has 4 Te (2 at 2.60 and 2 at 2.70 Å) [ZnTe₄ tetrahedron, angles 106 to 114°]. Te1 has 2 Zn at 2.70 Å (106° apart), 2 Gd at 3.03 Å and 2 Cs at 3.70 Å. Te2 has 1 Zn at 2.60 Å, 2 Gd at 3.05 Å and 3 Cs (2 at 3.73 and 1 at 4.04 Å). The shortest Gd–Zn distance is 3.64 Å.", "Formation energy: −1.100 eV per atom, from bcc Cs (space group Im-3m), hcp Gd (space group P6_3/mmc, antiferromagnetic in LDA, unlike the real metal), hcp Zn (space group P6_3/mmc) and trigonal Te (space group P3_121).", "Magnetism: antiferromagnetic, with no net moment. Spins are opposed in all of the Gd–Gd pairs at 4.31 Å and in all at 5.72 Å. The spins form alternating (112) layers, 3.4 Å apart. The pairs that Te bridges at over 140° are Gd–Te–Gd at 5.72 Å (142°), all opposed. The moments within atomic spheres, whose radii are about 0.4 of each atom's shortest bond and so grow with it, are Gd ±6.87 μB.", "This is the lowest state found from nine collinear starts. On the structure relaxed from parallel spins, rougher runs with fewer k-points give the states these energies in meV per Gd, by the share of Gd–Gd pairs that are opposed: this order (all at 4.31 Å, all at 5.72 Å and half at 8.45 Å), −7.6; all at 4.31 Å, half at 5.72 Å and half at 8.45 Å, −6.5; all at 4.31 Å, none at 5.72 Å and half at 8.45 Å, −5.4; none at 4.31 Å, all at 5.72 Å and all at 8.45 Å, −2.5; parallel, 0. With the full k-points, and relaxed only where that promised a gain, this state lies 6.4 meV per Gd below parallel spins. This order promised next to none, so its structure is the one to which the parallel start relaxed. The list leaves out further states, from −2.5 up.", "Band gap (LDA): 0.90 eV, indirect. The least direct gap is 0.92 eV. That is in the zone of the magnetic cell, which is twice as large as the crystal's primitive cell and folds its bands. Spin–orbit coupling, which is left out, may narrow this gap. In our tests on 257 tellurides, pooled over methods from PBE and r²SCAN to hybrids and G₀W₀, it took 0.2 eV off the gap in the median, and up to 0.6."]}, "run_times": {"this_calculation": ["LDA single point, 11 runs (spin-polarised): from 20 s (12 atoms, 48 k-points, light settings) to 1.9 min (12 atoms, 160 k-points) on 4 vCPUs (Intel Xeon), summing to 8.5 min.", "LDA single point, 4 runs (24 atoms, spin-polarised): from 7 s (24 k-points, light settings) to 17 s (72 k-points) on 16 vCPUs, summing to 46 s.", "LDA relaxation (12 atoms, 81 k-points, spin-polarised, 7 steps): 17 s on 16 vCPUs (AMD EPYC).", "LDA single point with band energies, 2 runs (24 atoms, 72 k-points, spin-polarised): 33 s (bands at 21 k-points) and 2.2 min (bands at 86 k-points) on 16 vCPUs (AMD EPYC).", "Together these used 95 vCPU-minutes."]}}